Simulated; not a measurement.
{"formula": "La4Ag3Si", "space_group": "P4/mmm", "property": "Bader charges", "method": {"name": "r²SCAN, with Bader's analysis of the density", "program": "our DFT code", "known_error": "In our tests on over 100 crystals, our DFT code's and VASP's mean charges of an element differed by 0.01 e in the median, and by about 0.3 e at most, in perchlorates, where our DFT code's match a calculation with all the electrons."}, "notes": ["Sites are numbered by element in the order of the structure's list, and are given only where an element's atoms differ by 0.05 e or more.", "A Bader charge is not an oxidation state: in a salt it's usually smaller, and in an alloy it also counts how the atoms share the space.", "Our own script averages the atoms' charges, and gives any maximum of the density on a bond between two like atoms of a non-metal or metalloid to those atoms.", "Electrons between the atoms, as in an electride, count as an atom's unless the density has a maximum there."], "caution": "The crystal's structure or ground state is in some doubt; see the notes after the results.", "structure": {"cell": {"a": 3.845, "c": 14.762}, "sites": [["La", "2g", 0, 0, 0.1296], ["La", "2g", 0, 0, 0.3909], ["Ag", "1c", 0.5, 0.5, 0], ["Ag", "2h", 0.5, 0.5, 0.2522], ["Si", "1d", 0.5, 0.5, 0.5]], "relaxed_in": "r²SCAN", "starting_structure": "a calculated one from the Alexandria database"}, "values": {"mean_charges_e": {"La": 1.31, "Ag": -1.22, "Si": -1.57}, "charges_of_unlike_sites_e": {"Ag1": -1.29, "Ag2": -1.19}, "mean_basin_volumes_Å3": {"La": 24.5, "Ag": 30.6, "Si": 28.6}}, "ground_state": {"method": "r²SCAN", "program": "our DFT code", "energy_above_hull_meV_per_atom": 63, "magnetic_order": "ferromagnetic", "kind_of_order_is_decided_in_this_method": false}, "notes_on_the_results": {"notes": ["The remaining notes are on the crystal's structure and ground state.", "The magnetic order is undecided, since the lowest states are too close to rank with confidence. DFT often gives a metal weak moments that the real one lacks, so this one's may not be real."]}, "run_times": {"this_property": ["Our DFT code, r²SCAN single point with Bader charges (8 atoms, 392 k-points, spin-polarised): 1.9 min on 4 vCPUs (Intel Xeon)."]}}